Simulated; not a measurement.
{"formula": "Ca2SiO4", "space_group": "P2_1/c", "property": "point defect", "of": {"defect": "Mn on Ca's site", "site": ["Ca", "4e", 0.017, 0.0023, 0.2985]}, "method": {"name": "r²SCAN supercell at one k-point, searched from several starting structures in PBEsol, relaxed in VASP, given its energies by single points in our DFT code, corrected for its size, and set against HSE06's band edges", "program": "VASP 6.6.1 for the supercells' structures, with our DFT code for their energies, our DFT code for the band edges and the permittivity, and pydefect 0.10.1 for the correction", "known_error": "Twenty-nine levels of Ti to Cu, nearly all in tetrahedral semiconductors, were 0.2 eV from measured ones on average, but both in gaps of over 3.5 eV were 0.8 too high; formation energies were 0.5 eV off for Schottky and Frenkel pairs, nearly all in halides, and a like calculation of neutral oxygen vacancies was 0.8 eV off. All those tests but the oxygen vacancies' had VASP's energies for the supercells, and not our DFT code's. The cells weren't relaxed again in our DFT code, which would usually change the energies only slightly. A capture's relaxation and emission peak are more sensitive to that."}, "notes": ["Charges from +3 to −3 were calculated, in a supercell of 112 atoms whose images lie 11.5 Å apart. There, at one mean-value k-point, away from Γ, VASP relaxed 39 defect structures with PBEsol, and then, with r²SCAN, the best at each charge that the defect held. A relaxation stops, often at its first step in the second functional, once it is predicted to gain under 4 meV more in the first or 8 meV in the second, and that gain is counted. One that runs out of steps may have up to 50 meV left. The size correction (after Kumagai and Oba) uses a static permittivity of 11.0 to 13.6 by axis.", "The remaining notes are on the crystal's structure and ground state.", "A real form can lie above another if it is made at high pressure or temperature. DFT can also misrank two forms, as r²SCAN puts rutile above anatase, and hcp Co above bcc.", "The gap in r²SCAN is typically 20 to 30% too narrow, by our tests."], "caution": "Some of these results are doubtful; see the notes after them.", "values": {"host_band_gap_eV": 6.64, "stable_charges": [2, 1, 0, -3], "further_charges_may_be_stable": true, "transition_levels": [{"charges": "+2/+1", "above_valence_band_eV": 0.77, "below_conduction_band_eV": 5.87}, {"charges": "+1/0", "above_valence_band_eV": 2.16, "below_conduction_band_eV": 4.48}, {"charges": "0/-3", "above_valence_band_eV": 6.29, "below_conduction_band_eV": 0.36}], "formation_energy_with_fermi_level_at_valence_band_top_eV": {"+2": -2.0, "+1": -1.23, "0": 0.93, "-1": 7.29, "-2": 13.62, "-3": 19.79}, "formation_energy_with_fermi_level_in_mid_gap_eV": 0.93, "growth_for_these_energies": {"favours_the_defect": "most", "chemical_potentials_from_elements_at_0_K_eV": {"Mn": -0.57, "Ca": -3.4}, "in_equilibrium_with": ["solid Ca₈Si₅O₁₈ from the Materials Project", "solid MnO from the Materials Project"]}, "unpaired_electrons": {"+2": 3, "+1": 4, "0": 5, "-3": 4}, "capture_of_a_carrier": {"charge_before": 1, "captures": "electron", "zero_phonon_line_eV": 4.48, "relaxation_energy_eV": 2.24, "mean_phonon_energy_meV": 62, "huang_rhys_factor": null, "classical_barrier_to_nonradiative_capture_eV": 0.56, "emission_peak_if_radiative_eV": 2.24, "emission_width_at_300_K_eV": 0.96}}, "structure": {"cell": {"a": 5.505, "b": 6.738, "c": 10.387, "beta": 117.03}, "sites": [["Ca", "4e", 0.017, 0.0023, 0.2985], ["Ca", "4e", 0.2952, 0.6562, 0.5688], ["Si", "4e", 0.3494, 0.2184, 0.5817], ["O", "4e", 0.1499, 0.1679, 0.1375], ["O", "4e", 0.2752, 0.1704, 0.9271], ["O", "4e", 0.2755, 0.5138, 0.0583], ["O", "4e", 0.3287, 0.7501, 0.3066]], "relaxed_in": "r²SCAN", "starting_structure": "a measured one from the Crystallography Open Database"}, "ground_state": {"method": "r²SCAN", "program": "our DFT code", "energy_above_hull_meV_per_atom": 14, "magnetic_order": "none"}, "notes_on_the_results": {"notes": ["Aligned by the mean electrostatic potential, HSE06's valence-band top lies 0.80 eV below r²SCAN's, and its conduction-band bottom 0.20 eV above r²SCAN's, whose gap is 5.64 eV with the supercell's settings. Unless it is said below, a deep level stays put while those edges move, so its depth changes by that edge's shift.", "The formation energies and levels are from single points in our DFT code with r²SCAN, at the same k-point, on the structures that VASP relaxed: the perfect cell's and the defect's at charges of +2, +1, 0, −1, −2 and −3. The elements' energies are our DFT code's too, as the chemical potentials are. The structures, the spins, the orbitals that decide which states count and the relaxation that follows a capture are VASP's. So are r²SCAN's own gap and band edges above, and the energy by which the perfect crystal traps a carrier, which therefore compares only roughly with the energies here.", "The level (0/−3) takes more than one electron at once (negative U), and there the charge −1 lies 0.08 eV higher and −2 lies 0.11 eV higher.", "At a charge of +2, with three unpaired electrons and 93% of the atoms' spin on one Mn, it has 5 O at 1.85 to 1.91 Å, where Ca had 8 O at 2.39 to 2.64 Å (of which 4 O are now 3.24 to 3.75 Å away), and lies 1.3 Å off the site. At a charge of +1, with four unpaired electrons and 96% of the atoms' spin on one Mn, it has 5 O at 1.90 to 2.28 Å, where Ca had 8 O at 2.39 to 2.64 Å (of which 4 O are now 3.10 to 3.61 Å away), and lies 1.2 Å off the site. At a charge of 0, with five unpaired electrons and 96% of the atoms' spin on one Mn, it has 6 O at 2.13 to 2.74 Å, where Ca had 8 O at 2.39 to 2.64 Å (of which 2 O are now 2.90 to 3.04 Å away). At a charge of −3, with four unpaired electrons and 92% of the atoms' spin on one Mn, it has 4 O at 2.18 to 2.52 Å and 1 Si at 2.32 Å, where Ca had 8 O at 2.39 to 2.64 Å (of which 4 O are now 2.81 to 3.47 Å away), and lies 0.8 Å off the site, and one O atom has moved 1.1 Å away from the defect's site.", "At a charge of +1 the defect can capture an electron from the conduction-band bottom, which frees 4.48 eV. The atoms then move, by 9.0 amu^½ Å in mass-weighted distance, and give 2.24 eV to phonons, so the emission peaks at 2.24 eV. Of that relaxation, 0.42 eV is the correction for the cell's size, mostly for the ions' polarisation beyond it. The motion and its forces are only those within the cell. By the forces that set off that motion, the phonons' mean energy is 62 meV, and so the Huang–Rhys factor is 36. That makes the band 0.88 eV wide at half its height in the cold, and 0.96 eV at 300 K. The two states' parabolas cross 0.56 eV up, which is the classical barrier to capture without light. Any error in HSE06's gap passes into these energies. Stiff modes rule the phonons' mean energy, and far softer ones the atoms' motion, so that Huang–Rhys factor can't be trusted. This isn't the light of a transition within Mn's own d or f shells, which wasn't calculated. The electron is taken from its band's edge, though by this method it first traps itself in this crystal, by 0.65 eV, which would lower the zero-phonon line by as much. In our tests in GaN, this method's emission peaks were 0.15 to 0.9 eV too low.", "At a charge of +3 at least one starting structure didn't settle, or rearranged the whole cell, and is left out. It didn't settle on every site, so a lower one may have been missed. Where Mn has a partly filled d or f shell, its levels are less sure, since r²SCAN misplaces such a shell.", "O₂ is taken as no richer than at 1000 K and 1 bar, and all else is at 0 K. With the Fermi level less than 1.23 eV above the valence-band top, or less than 0.05 eV below the conduction-band bottom, its energy is below zero, so it would form until it had pushed the Fermi level back.", "The level (+2/+1) lies inside r²SCAN's own valence band, and would leave the gap if it moved with that edge to HSE06's. By this method, the last hole at a charge of +2 is bound hardly more deeply, if at all, than one that traps itself in the perfect crystal, which gains 1.17 eV with its self-interaction avoided. So it may belong or pass to the host, and that charge may not be stable. By this method, the last electron at a charge of −3 is bound hardly more deeply, if at all, than one that traps itself in the perfect crystal, which gains 0.65 eV with its self-interaction avoided. So it may belong or pass to the host, and that charge may not be stable. Places off the site weren't searched at a charge of +3, and so small an ion may lie lower at one. Only the nearest neighbours are listed, so longer bonds may be left out. HSE06 often makes so wide a gap too narrow, by a few tenths of an eV or, in the widest, by over 2 eV, so levels may lie further from one edge or both than is given, and one just inside the true gap may be missed. The edges' error also passes into the formation energies of charged states, and of those with a shallow or localised carrier.", "The remaining notes are on the crystal's structure and ground state.", "The crystal lies 14 meV per atom above another structure of this formula, a measured one (COD 9014595) in space group Pnma."]}, "run_times": {"this_property": ["Our DFT code, r²SCAN single point, 8 runs: from 12 s (28 atoms, 30 k-points) to 4.8 min (112 atoms, 1 k-point, spin-polarised, charged cell) on 4 vCPUs, summing to 28 min.", "Our DFT code, HSE06 single point (28 atoms, 18 k-points): 55 s on 16 vCPUs (AMD EPYC).", "Our DFT code, r²SCAN single point with band energies (28 atoms, 72 k-points, bands at 4 k-points): 8 s on 16 vCPUs (AMD EPYC).", "Our DFT code, r²SCAN DFPT Γ-point phonons, permittivity and Born charges with their ground state (28 atoms, 30 k-points, further k-points of its own for the field's response): 61 s on 16 vCPUs (AMD EPYC).", "pydefect, finite-size charge corrections, 39 runs: 2 to 3 s each on 4 vCPUs, summing to 98 s.", "Its runs, timed or not, include those on the perfect crystal, and any on an element, but not those behind its hull of competing phases."]}}